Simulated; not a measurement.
{"formula": "Na3Fe2(PO4)3", "space_group": "C2/c", "property": "electric field gradients and quadrupole couplings", "method": {"name": "r²SCAN+U (U = 2.5 eV on Fe)", "program": "dft", "known_error": "In our tests on 74 crystals, none a known magnet or with a U, 83 quadrupole couplings lay typically 10% from the measured ones, but small ones can be far off, and in four salts with nearly degenerate d orbitals Fe's Mössbauer splittings were mostly 1.6 to 3 times too large."}, "notes": ["The gradients are for atoms at rest. Vzz is the tensor's principal value of largest size. A coupling is the size of eQVzz/h, for the isotope's tabulated quadrupole moment Q (Stone, IAEA, INDC(NDS)-0833, 2021). A site's number counts its element's sites in the structure's order.", "The gradients are those of the magnetic state, whose order, uneven filling of the orbitals or slight distortion can give a site a gradient or an asymmetry that the structure's symmetry forbids. Where it makes a site's atoms differ, the largest is given. An NQR line leaves out the hyperfine field of that order, which would split it.", "The remaining notes are on the crystal's structure and ground state.", "In our tests on oxides, the gap in r²SCAN with a U missed measured ones by 0.5 eV on average, and was about as often too wide as too narrow.", "r²SCAN+U can choose the wrong magnetic order, or give one to a crystal that really has none."], "caution": "Some of these results are doubtful; see the notes after them.", "values": {"sites": {"Na1": {"Vzz_1e21_V_per_m2": -1.26, "asymmetry": 0.45, "Vzz_axis": "at 31° to its shortest bond (to O)", "isotope": "23Na", "quadrupole_coupling_size_MHz": 3.17, "highest_NQR_line_MHz": 1.64}, "Na2": {"Vzz_1e21_V_per_m2": -1.21, "asymmetry": 0.16, "Vzz_axis": "at 22° to its shortest bond (to O)", "isotope": "23Na", "quadrupole_coupling_size_MHz": 3.04, "highest_NQR_line_MHz": 1.53}, "Fe": {"Vzz_1e21_V_per_m2": 1.55, "asymmetry": 0.65}, "P1": {"Vzz_1e21_V_per_m2": 1.03, "asymmetry": 0.96}, "P2": {"Vzz_1e21_V_per_m2": -0.82, "asymmetry": 0.82}, "O1": {"Vzz_1e21_V_per_m2": 10.3, "asymmetry": 0.1, "isotope": "17O", "quadrupole_coupling_size_MHz": 6.35, "highest_NQR_line_MHz": 1.9}, "O2": {"Vzz_1e21_V_per_m2": 9.72, "asymmetry": 0.13, "isotope": "17O", "quadrupole_coupling_size_MHz": 6.01, "highest_NQR_line_MHz": 1.8}, "O3": {"Vzz_1e21_V_per_m2": 9.7, "asymmetry": 0.19, "isotope": "17O", "quadrupole_coupling_size_MHz": 6.0, "highest_NQR_line_MHz": 1.79}, "O4": {"Vzz_1e21_V_per_m2": 9.59, "asymmetry": 0.35, "isotope": "17O", "quadrupole_coupling_size_MHz": 5.94, "highest_NQR_line_MHz": 1.74}, "O5": {"Vzz_1e21_V_per_m2": 9.63, "asymmetry": 0.32, "isotope": "17O", "quadrupole_coupling_size_MHz": 5.96, "highest_NQR_line_MHz": 1.75}, "O6": {"Vzz_1e21_V_per_m2": 9.33, "asymmetry": 0.21, "isotope": "17O", "quadrupole_coupling_size_MHz": 5.78, "highest_NQR_line_MHz": 1.72}}}, "structure": {"cell": {"a": 15.149, "b": 8.778, "c": 8.814, "beta": 125.65}, "sites": [["Na", "4c", 0.25, 0.25, 0], ["Na", "8f", 0.1784, 0.0695, 0.2412], ["Fe", "8f", 0.1027, 0.2557, 0.5573], ["P", "4e", 0, 0.955, 0.25], ["P", "8f", 0.1495, 0.4017, 0.2625], ["O", "8f", 0.0421, 0.3315, 0.1037], ["O", "8f", 0.073, 0.0552, 0.4247], ["O", "8f", 0.0785, 0.1419, 0.7343], ["O", "8f", 0.1574, 0.4253, 0.7481], ["O", "8f", 0.1686, 0.3682, 0.4503], ["O", "8f", 0.2383, 0.3262, 0.2518]], "relaxed_in": "r²SCAN+U (U = 2.5 eV on Fe)", "starting_structure": "a calculated one from the Materials Project"}, "ground_state": {"method": "r²SCAN+U", "program": "dft", "energy_above_hull_meV_per_atom": 0, "magnetic_order": "antiferromagnetic"}, "notes_on_the_results": {"notes": ["Where the asymmetry is near 1, Vzz's sign and axis say little."]}, "run_times": {"this_property": ["r²SCAN+U single point with electric field gradients (40 atoms, 72 k-points, spin-polarised): 88 s on 16 vCPUs (AMD EPYC)."]}}